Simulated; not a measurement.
{"formula": "LiMnPaO5", "space_group": "C2/c", "property": "refractive index and optical absorption", "method": {"name": "r²SCAN+U by independent particles, moved to HSE06's gap, without excitons, local fields, phonons or spin–orbit coupling", "program": "dft", "known_error": "We have no test on magnets, and in our tests on 54 other crystals with direct gaps over 1.2 eV, it missed the refractive index measured below the gap by 3% on average."}, "notes": ["In a magnet one shift for all transitions is crude, and those within an ion's own shell, which colour many such crystals, are missing. If p, d or f levels of Pa form a band edge, spin–orbit coupling mixes them, which can brighten a weak or forbidden transition, though not one that parity forbids, and can shrink the spread between polarisations. r²SCAN+U misplaces the f levels of Pa, so the transitions from or to them are unreliable.", "The onsets share the error of HSE06's gap. In our tests on 44 magnetic insulators of 3d metals, HSE06 missed the measured gap, mostly an edge of absorption, by 0.7 eV on average, and was usually too wide.", "Coordinates of k are in the reciprocal axes of the conventional cell.", "The remaining notes are on the crystal's structure and ground state.", "Few compounds of Pa have been made, so a missing competing phase is likelier than usual.", "In our tests on oxides, the gap in r²SCAN with a U missed measured ones by 0.5 eV on average, and was about as often too wide as too narrow.", "r²SCAN+U can choose the wrong magnetic order, or give one to a crystal that really has none."], "structure": {"cell": {"a": 6.072, "b": 8.83, "c": 6.694, "beta": 109.44}, "sites": [["Li", "4e", 0, 0.3124, 0.25], ["Mn", "4a", 0, 0, 0], ["Pa", "4e", 0, 0.6455, 0.25], ["O", "4e", 0, 0.904, 0.25], ["O", "8f", 0.1331, 0.1854, 0.1186], ["O", "8f", 0.1788, 0.4473, 0.4533]], "relaxed_in": "r²SCAN+U (U = 1.7 eV on Mn)", "starting_structure": "a calculated one from the Alexandria database"}, "values": {"refractive_index_at_long_wavelengths": 2.36, "electronic_permittivity": 5.55, "refractive_index_at_589_nm": 2.46, "refractive_index_at_589_nm_by_polarisation": {"at 8° from c": 2.34, "along b": 2.42, "nearly perpendicular to the bc plane": 2.63}, "birefringence_at_long_wavelengths": 0.264, "birefringence_at_589_nm": 0.288, "abbe_number": 17, "onset_of_direct_absorption_at_1_per_μm_eV": 3.64, "onset_above_band_gap_eV": 0.36, "onset_of_direct_absorption_at_10_per_μm_eV": 4.01, "direct_absorption_at_589_nm_per_μm": 0, "efficiency_of_an_ideal_solar_cell_0.5_μm_thick_by_direct_absorption_percent": 0.8}, "ground_state": {"method": "r²SCAN+U", "program": "dft", "energy_above_hull_meV_per_atom": 137, "magnetic_order": "ferromagnetic"}, "notes_on_the_results": {"notes": ["Every transition is moved up by 1.25 eV, which makes the least direct gap 3.30 eV, as in HSE06. That is also its band gap, to within 0.02 eV.", "The transition across r²SCAN+U's least direct gap, at the zone-boundary point k = (0, 1, 0), is forbidden or nearly so: its Kane energy 2|p|²/m is under 0.01 eV. The first transition at that point whose mean Kane energy is 1 eV or more lies 1.44 eV higher.", "Direct absorption that is under 1 per μm, but can still matter in a thick piece, begins at the least direct gap of 3.30 eV.", "Some polarisation reaches 1 per μm at 3.60 eV, and at 3.75 eV all of them do, a spread of 0.15 eV. The first polarisation lies at 7° from a and the last along b, 90° apart.", "Up to 10 eV, the mean ε₂, smoothed by 0.1 eV, has a peak of 8.6 at 5.2 eV."]}, "run_times": {"this_property": ["HSE06 single point with band energies (16 atoms, 45 k-points, bands at 5 k-points, spin-polarised): 2.6 min on 16 vCPUs (Intel Xeon).", "r²SCAN+U single point with independent-particle optics, 2 runs (16 atoms, 288 k-points, spin-polarised): 20 s (1 k-point for the optics, 56 empty bands) and 7.0 min (75 empty bands, k·p interpolation between the k-points) on 16 vCPUs.", "Together these used 2.7 vCPU-hours."]}}